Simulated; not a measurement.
{"formula": "Tl2MnI2Br4", "space_group": "C2/m", "property": "band gap", "method": {"name": "HSE06, without phonons or spin–orbit coupling", "program": "dft", "known_error": "In our tests on 44 magnetic insulators of 3d metals, HSE06 missed the measured gap, mostly an edge of absorption, by 0.7 eV on average, and was usually too wide."}, "notes": ["The least direct gap is taken within one spin.", "Spin–orbit coupling, which is left out, may narrow or close this gap.", "In our tests on 202 insulators with thallium, it took 0.15 eV off the gap in the median, and up to 1.0.", "HSE06's band edges were sought on its k-mesh, at points where the ground state's bands lie at or near their edges, and where its own levels pointed to a narrower gap. So a place that symmetry doesn't fix is usually taken from those bands, and is only rough.", "HSE06 can hold up moments and open a false gap in a compound that is really a metal, as many with one d electron or a mixed valence are.", "HSE06 with spin–orbit coupling isn't set up here for magnets.", "Coordinates of k are in the reciprocal axes of the conventional cell.", "The remaining notes are on the crystal's structure and ground state.", "A non-collinear magnetic order, of which none was calculated, may be lower.", "r²SCAN+U+rVV10 can choose the wrong magnetic order, or give one to a crystal that really has none."], "caution": "The crystal's structure or ground state is in some doubt; see the notes after the results.", "values": {"band_gap_eV": 0.42, "gap_type": "between opposite spins", "valence_top_at": "Γ", "conduction_bottom_at": "zone-boundary point k = (1, 0, 0)", "least_direct_gap_eV": 0.84, "least_direct_gap_at": "near k = (0, 0.61, 0)", "band_gap_with_spin_orbit_eV": null, "sizes_of_the_largest_moments_within_atomic_spheres_μB": {"Mn": 3.85, "I": 0.26}}, "structure": {"cell": {"a": 11.62, "b": 7.308, "c": 8.815, "beta": 129.81}, "sites": [["Tl", "4i", 0.2543, 0, 0.7299], ["Mn", "2a", 0, 0, 0], ["I", "4i", 0.3163, 0, 0.3642], ["Br", "8j", 0.0431, 0.2378, 0.8451]], "relaxed_in": "r²SCAN+U+rVV10 (U = 1.7 eV on Mn)", "starting_structure": "a calculated one from the Alexandria database"}, "ground_state": {"method": "r²SCAN+U+rVV10", "program": "dft", "energy_above_hull_meV_per_atom": 128, "band_gap_eV": 0.0, "band_gap_with_spin_orbit_eV": 0.0, "magnetic_order": "ferromagnetic", "kind_of_order_is_decided_in_this_method": false}, "notes_on_the_results": {"notes": ["The valence top is in the minority spin, and the conduction bottom in the other.", "The remaining notes are on the crystal's structure and ground state.", "The crystal's relaxation moved far from the starting structure.", "The crystal's relaxation began in space group I4/mmm with 9 atoms in the primitive cell, and didn't keep that symmetry.", "The magnetic order is undecided, since the lowest states are too close to rank with confidence.", "The gap depends on the order: in r²SCAN+U+rVV10 and on the same k-points, another state, with opposed spins and no net moment, has a gap of 0.26 eV.", "The crystal comes out as a metal with its U, which suits insulators: a U favours moments, and an order of charges or orbitals that would open a gap can be missed.", "Spin–orbit coupling takes the ground state's density of states at the Fermi level from 0.03 to 0.05 per eV per atom."]}, "run_times": {"this_property": ["HSE06 single point with band energies, 3 runs (9 atoms, 63 k-points, spin-polarised): from 98 s (bands at 15 k-points) to 2.6 min (bands at 14 k-points) on 16 vCPUs (Intel Xeon), summing to 6.2 min.", "HSE06 single point with band energies (9 atoms, 63 k-points, bands at 10 k-points, spin-polarised): 64 s on 32 vCPUs (Intel Xeon).", "PBEsol+U single point, 2 runs (9 atoms, 12 k-points, spin-polarised): 8 to 9 s each on 4 vCPUs (Intel Xeon).", "PBEsol+U search for the lowest filling of the orbitals (9 atoms, 12 k-points, spin-polarised, light settings): 10 s on 4 vCPUs (Intel Xeon).", "Together these used 2.3 vCPU-hours."]}}